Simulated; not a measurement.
{"series": "Capture at the (+1/0) level of defects on a site of O in bixbyite Y₂O₃", "what_changes": "the atom that is put in", "about": "These values are gathered from the members' own records, and the series may have further members that aren't given here. A pair of members is compared in the methods that have both. The methods disagree on it if two put it in opposite orders, each by more than any stated margin, and it's otherwise too close to tell if one is within that margin. Signs are counted likewise. A percentage is null where the mean size is within the margin. Agreement between methods doesn't show that they're right.", "quantities": [{"quantity": "the level above the valence band, in eV", "methods_and_checks": ["DFT, in supercells of 120 to 224 sites, with the screened hybrid HSE06, r²SCAN with 1/ε∞ of exact exchange (DD-r²SCAN), the middle-range hybrid HISS and plain r²SCAN. Each has its own band edges and its own curves, along the line between the two charges' minima. A small v is a vacancy. HSE06's levels passed their lab check, missing 55 measured ones, mostly in Si, Ge and GaN, by 0.13 eV on average (10% of the gap), while HISS's and r²SCAN's failed it. HSE06's differences within a host missed by 0.14 eV, nearly their own mean size, its only three in oxides were about 0.4 eV too shallow, and no gate oxide or silicon nitride was checked."], "members": [{"member": "v_O", "HSE06": 4.18, "DD-r²SCAN": 4.95, "HISS": 4.82, "r²SCAN": 3.47}, {"member": "N_O", "note": "+1 is never the stable charge. Its own record has further notes.", "HSE06": 1.49, "DD-r²SCAN": 1.87, "HISS": 1.85, "r²SCAN": 0.57}, {"member": "F_O", "HSE06": 5.08, "DD-r²SCAN": 5.81, "HISS": 5.78, "r²SCAN": 4.3}, {"member": "Cl_O", "HSE06": 4.88, "DD-r²SCAN": 5.61, "HISS": 5.57, "r²SCAN": 4.1}], "agreement": {"margin": 0.03, "all methods": {"on_each_member's_sign": {"agree": 4, "disagree": 0}, "on_each_pair's_order": {"agree": 6, "disagree": 0}}, "DD-r²SCAN against HSE06": {"on_each_member's_sign": {"agree": 4, "disagree": 0}, "on_each_pair's_order": {"agree": 6, "disagree": 0}, "mean_difference": 0.653, "mean_absolute_difference_as_percent_of_the_mean_size": 16.7, "mean_absolute_difference_in_changes_between_members_as_percent_of_their_mean_size": 10.2}, "HISS against HSE06": {"on_each_member's_sign": {"agree": 4, "disagree": 0}, "on_each_pair's_order": {"agree": 6, "disagree": 0}, "mean_difference": 0.598, "mean_absolute_difference_as_percent_of_the_mean_size": 15.3, "mean_absolute_difference_in_changes_between_members_as_percent_of_their_mean_size": 9.3}, "r²SCAN against HSE06": {"on_each_member's_sign": {"agree": 4, "disagree": 0}, "on_each_pair's_order": {"agree": 6, "disagree": 0}, "mean_difference": -0.797, "mean_absolute_difference_as_percent_of_the_mean_size": 20.4, "mean_absolute_difference_in_changes_between_members_as_percent_of_their_mean_size": 5.5}}}, {"quantity": "the mean of the two charges' relaxation energies, in eV", "methods_and_checks": ["DFT, in supercells of 120 to 224 sites, with the screened hybrid HSE06, r²SCAN with 1/ε∞ of exact exchange (DD-r²SCAN), the middle-range hybrid HISS and plain r²SCAN. Each has its own band edges and its own curves, along the line between the two charges' minima. A small v is a vacancy. These missed their lab check: 20 in HSE06, mostly in GaN, were too large by 0.17 eV on average (53% of their mean), as an offset and not a factor, though changes within a host were good to 28%."], "members": [{"member": "v_O", "HSE06": 0.77, "DD-r²SCAN": 0.8, "HISS": 0.81, "r²SCAN": 0.72}, {"member": "N_O", "note": "+1 is never the stable charge. Its own record has further notes. r²SCAN's rests on an extended curve.", "HSE06": 3.09, "DD-r²SCAN": 3.39, "HISS": 3.46, "r²SCAN": 2.73}, {"member": "F_O", "note": "HSE06's, DD-r²SCAN's, HISS's and r²SCAN's rest on an extended curve.", "HSE06": 1.34, "DD-r²SCAN": 1.37, "HISS": 1.43, "r²SCAN": 1.24}, {"member": "Cl_O", "note": "HSE06's, DD-r²SCAN's, HISS's and r²SCAN's rest on an extended curve.", "HSE06": 1.25, "DD-r²SCAN": 1.34, "HISS": 1.34, "r²SCAN": 1.15}], "agreement": {"margin": 0.03, "all methods": {"on_each_member's_sign": {"agree": 4, "disagree": 0}, "on_each_pair's_order": {"agree": 5, "disagree": 0, "too_close_to_tell": 1}}, "DD-r²SCAN against HSE06": {"on_each_member's_sign": {"agree": 4, "disagree": 0}, "on_each_pair's_order": {"agree": 5, "disagree": 0, "too_close_to_tell": 1}, "mean_difference": 0.113, "mean_absolute_difference_as_percent_of_the_mean_size": 7.0, "mean_absolute_difference_in_changes_between_members_as_percent_of_their_mean_size": 12.3}, "HISS against HSE06": {"on_each_member's_sign": {"agree": 4, "disagree": 0}, "on_each_pair's_order": {"agree": 6, "disagree": 0}, "mean_difference": 0.148, "mean_absolute_difference_as_percent_of_the_mean_size": 9.1, "mean_absolute_difference_in_changes_between_members_as_percent_of_their_mean_size": 14.0}, "r²SCAN against HSE06": {"on_each_member's_sign": {"agree": 4, "disagree": 0}, "on_each_pair's_order": {"agree": 6, "disagree": 0}, "mean_difference": -0.153, "mean_absolute_difference_as_percent_of_the_mean_size": 9.5, "mean_absolute_difference_in_changes_between_members_as_percent_of_their_mean_size": 13.2}}}, {"quantity": "the classical barrier to capturing an electron, in eV, where the level is in the gap and the curves give one under 2.5", "methods_and_checks": ["DFT, in supercells of 120 to 224 sites, with the screened hybrid HSE06, r²SCAN with 1/ε∞ of exact exchange (DD-r²SCAN), the middle-range hybrid HISS and plain r²SCAN. Each has its own band edges and its own curves, along the line between the two charges' minima. A small v is a vacancy. These missed their lab check: half of 16 in HSE06 were 0.12 to 2.3 eV where the measured activation energy is under 0.09, so a high one doesn't show that the real capture is slow."], "members": [{"member": "v_O", "HSE06": 0.19, "DD-r²SCAN": 0.42, "HISS": 0.22}, {"member": "N_O", "note": "+1 is never the stable charge. Its own record has further notes. HSE06's, DD-r²SCAN's, HISS's and r²SCAN's rest on an extended curve.", "HSE06": 0.01, "DD-r²SCAN": 0.0, "HISS": 0.02, "r²SCAN": 0.0}, {"member": "F_O", "note": "HSE06's, DD-r²SCAN's, HISS's and r²SCAN's rest on an extended curve.", "DD-r²SCAN": 0.02}, {"member": "Cl_O", "note": "HSE06's, DD-r²SCAN's, HISS's and r²SCAN's rest on an extended curve.", "HSE06": 0.04, "DD-r²SCAN": 0.0, "HISS": 0.04, "r²SCAN": 0.07}]}, {"quantity": "the classical barrier to capturing a hole, in eV, where the level is in the gap and the curves give one under 2.5", "methods_and_checks": ["DFT, in supercells of 120 to 224 sites, with the screened hybrid HSE06, r²SCAN with 1/ε∞ of exact exchange (DD-r²SCAN), the middle-range hybrid HISS and plain r²SCAN. Each has its own band edges and its own curves, along the line between the two charges' minima. A small v is a vacancy. These missed their lab check: half of 16 in HSE06 were 0.12 to 2.3 eV where the measured activation energy is under 0.09, so a high one doesn't show that the real capture is slow."], "members": [{"member": "v_O", "note": "HSE06's is over 2.5."}, {"member": "N_O", "note": "+1 is never the stable charge. Its own record has further notes.", "DD-r²SCAN": 0.04, "HISS": 0.06}, {"member": "F_O", "note": "HSE06's is over 2.5."}, {"member": "Cl_O", "note": "HSE06's is over 2.5."}]}]}